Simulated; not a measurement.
{"formula": "DyVO4", "space_group": "I4_1/amd", "property": "a lanthanide's 4f levels, the gap with them, and whether a valence holds", "method": {"name": "r²SCAN+U on the 4f shell, starting from the crystal as relaxed in r²SCAN", "program": "our DFT code", "settings": {"U": 5, "valence": 3}, "run_in": "r²SCAN+U, with Dy³⁺ and U = 5 eV", "in_general": "The crystal is recalculated, unmoved, with U on the 4f electrons, their spins usually parallel, without spin–orbit coupling or multiplets. Gaps are mostly too narrow: at U = 5 eV, EuO gets 0.3 eV in its measured cell, against 0.9 measured (Steeneken, arXiv:1203.6771), and less if relaxed without U. Trivalent ions' 4f levels lie 1.5 to 2.5 eV too low against anions' states, which widens Ce³⁺'s gaps. Our DFT code or VASP gives the states and their weights on the 4f shell, and our own scripts steer the shell to its valence and read the levels from those weights.", "caveats": ["Against an anion's states this method often puts a trivalent ion's 4f levels 1.5 to 2.5 eV too low, as measured gaps show. So the filled one may really lie above them.", "The U of 5 eV was chosen here among published values, partly by the measured gaps of the lanthanides' sesquioxides, which may have included this crystal.", "Our PAW files hold the 4f electrons of Dy in the core, as those of a trivalent ion, so its 4f moments and levels are left out unless a method treats that shell by name."]}, "notes": ["Which orbitals are filled was chosen by a search in PBEsol+U, which doesn't prove that no filling is lower."], "structure": {"origin_choice": 2, "cell": {"a": 7.121, "c": 6.269}, "sites": [["Dy", "4a", 0, 0.75, 0.125], ["V", "4b", 0, 0.25, 0.375], ["O", "16h", 0, 0.066, 0.2007]], "relaxed_in": "r²SCAN", "starting_structure": "a measured one from the Crystallography Open Database"}, "values": {"band_gap_with_the_4f_electrons_by_r²SCAN+U_in_eV": 3.32, "position_of_the_highest_filled_4f_level_by_r²SCAN+U_in_eV": -1.1, "position_of_the_lowest_empty_4f_level_by_r²SCAN+U_in_eV": 5.2, "whether_the_4f_shell_keeps_its_valence_in_r²SCAN+U": true}, "notes_on_the_results": {"notes": ["4f levels: our DFT code calculated the crystal again in r²SCAN+U, with U − J = 5 eV on Dy's 4f electrons, which are in the valence, without spin–orbit coupling and without moving an atom. It started Dy as Dy³⁺, 4f⁹, with all 4f spins parallel.", "The shell keeps that count. Its empty orbitals take 0.05 electrons more, by mixing with the neighbours' states.", "The highest filled 4f level is centred 1.1 eV below the top of the filled states that are less than half 4f, and the lowest empty one 5.2 eV above that top. Against an anion's states this method often puts a trivalent ion's 4f levels 1.5 to 2.5 eV too low, as measured gaps show. So the filled one may really lie above them.", "Band gap with the 4f electrons: 3.32 eV, from states that are 0% 4f to states that are 0% 4f.", "The spin moment on Dy is 4.95 μB, and the net spin moment 5.00 μB per formula unit. By Hund's rules the free ion has an orbital moment too, which is left out here, and which adds to the spin, for J = 15/2 and gJ = 10.00 μB."]}, "run_times": {"this_calculation": ["Our DFT code, r²SCAN+U ground state and band edges, after a search of 4f occupations in PBEsol+U (12 atoms, 45 k-points, spin-polarised): 33 s on 16 vCPUs (AMD EPYC)."]}}